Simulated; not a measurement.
{"formula": "EuMnO3", "space_group": "Pnma", "property": "relaxed structure and ground state", "method": {"name": "LAK", "program": "VASP 6.6.1", "in_general": "The crystal is relaxed with density functional theory in VASP, a plane-wave PAW code, using LAK, a meta-GGA functional, with spin. DFT starts from a learned potential's guess (PET-MAD or PET-OMat) where that lies near the starting structure, and from the starting structure too where the guess goes far. A few collinear magnetic orders are tried wherever a moment survives, and the relaxation keeps the starting symmetry unless such an order lowers it. All this is at 0 K, for perfectly ordered crystals, without zero-point energy, spin–orbit coupling, a Hubbard U or long-range dispersion forces. VASP gives the energies, forces and stresses, and our own optimiser moves the atoms and the cell, with the stress corrected for the finite cutoff.", "caveats": ["The ground state's runs didn't search the filling of the open d or f shell, so a state of lower energy, perhaps with a gap, may have been missed."]}, "caution": "Some of these results are doubtful; see the notes after them.", "structure": {"cell": {"a": 5.484, "b": 7.762, "c": 5.459}, "sites": [["Eu", "4c", 0.0321, 0.25, 0.4953], ["Mn", "4a", 0, 0, 0], ["O", "4c", 0.4887, 0.25, 0.5633], ["O", "8d", 0.2124, 0.5328, 0.7129]], "relaxed_in": "LAK", "starting_structure": "a measured one from the Crystallography Open Database", "before_relaxation": {"space_group": "Pnma", "cell": {"a": 5.866, "b": 7.448, "c": 5.34}, "sites": [["Eu", "4c", 0.0759, 0.25, 0.4841], ["Mn", "4a", 0, 0, 0], ["O", "4c", 0.47, 0.25, 0.6], ["O", "8d", 0.1746, 0.5487, 0.7065]]}}, "values": {"volume_Å3_per_atom": 11.62, "density_g_per_cm3": 7.29, "formation_energy_eV_per_atom": -2.724, "band_gap_eV": 0.0, "magnetic_order": "ferromagnetic", "net_spin_moment_μB_per_formula_unit": 10.0, "largest_atomic_spin_moment_μB": 6.34}, "measured": ["Measured at an unlisted temperature: a = 5.866 Å, b = 7.448 Å and c = 5.340 Å (Mori et al., Materials Letters 54, 238, 2002; COD 1531803). The relaxed volume is 0.4% smaller. In the measured cell, the relaxed fractional coordinates put every atom within 0.27 Å of its measured place. One Eu atom's 8 nearest O in the measured crystal lie at a mean of 2.46 Å, and in the relaxed one the same atoms lie at a mean of 2.57 Å. Either the calculation or the measurement may be at fault, since published coordinates are often much less sure than the cell."], "notes_on_the_results": {"notes": ["Relaxed EuMnO₃: space group Pnma, 20 atoms in the primitive cell, 11.62 Å³ per atom, 7.29 g/cm³", "Neighbours: Eu has 10 O at 2.42 to 3.06 Å [2 more O at 3.23 Å]. Mn has 6 O (4 at 1.97 and 2 at 1.98 Å) [MnO₆ octahedron]. O1 has 2 Mn at 1.97 Å (159° apart) and 4 Eu (2 at 2.42 to 2.53 and 2 at 3.00 to 3.06 Å). O2 has 2 Mn at 1.97 and 1.98 Å (157° apart) and 3 Eu (1 at 2.44 and 2 at 2.68 Å). The shortest Eu–Mn distance is 3.22 Å, Eu–Eu 3.83 Å and Mn–Mn 3.87 Å.", "DFT ends in this structure both from the starting structure and from a learned potential's guess.", "Formation energy: −2.724 eV per atom, from hcp Eu (space group P6_3/mmc, ferromagnetic in LAK; LAK puts this form 55 meV per atom lower than bcc Eu), antiferromagnetic δ-Mn (space group Im-3m, not its usual form) and O₂ molecules.", "A moment of about 6 μB marks Eu as trivalent, or nearly so. The real trivalent ion has no moment in its ground state, since its orbital moment, which is left out here, cancels its spin. Functionals also tend to put its one empty majority-spin 4f level too low, which can make a gap far too narrow.", "Magnetism: undecided, since the lowest states are too close to rank with confidence. One has a net moment of 2.8 μB per formula unit, and the results here are for another, which is ferromagnetic, with a net moment of 10.00 μB per formula unit (μ₀M = 2.006 T). The pairs of Mn spins that O bridges at over 140° are Mn–O–Mn at 3.87 Å (157 to 159°). The moments within atomic spheres, whose radii are about 0.4 of each atom's shortest bond and so grow with it, are Eu 6.34, Mn 3.18 μB.", "This is the lowest state found from 20 collinear starts (25 more did not converge). On the structure relaxed from parallel spins, rougher runs with fewer k-points give the states these energies in meV per Eu or Mn atom, by the share of pairs that are opposed: parallel, 0; Eu opposed to Mn (none of Mn–Mn at 3.86 Å, none at 3.89 Å, none of Eu–Eu at 3.83 Å and all of Eu–Mn at 3.22 Å), +2.8; none of Mn–Mn at 3.86 Å, all at 3.89 Å, none of Eu–Eu at 3.83 Å and half of Eu–Mn at 3.22 Å, +36; all of Mn–Mn at 3.86 Å, all at 3.89 Å, none of Eu–Eu at 3.83 Å and half of Eu–Mn at 3.22 Å, +144. With each relaxed and with the full k-points, the best other state lies 2.5 meV per Eu or Mn atom higher. The list leaves out further states, from +36 up.", "Band gap (LAK): none, as the valence and conduction bands overlap, by at least 0.12 eV. The density of states at the Fermi level, averaged over about 0.1 eV, is 1.00 per eV per atom. Its spin polarisation is 100%, in favour of the majority spin. It is a half-metal: the minority spin has a gap of 3.37 eV, with the Fermi level 2.00 eV above the gap's lower edge. But LAK puts europium's filled 4f states too high, which often closes a gap, and makes what is said of the two spins unreliable. The electrons here nearly fill whole bands, so the real crystal may well be a semiconductor."], "on_the_method": {"caveats": ["A moment of about 6 μB marks Eu as trivalent, or nearly so. The real trivalent ion has no moment in its ground state, since its orbital moment, which is left out here, cancels its spin. Functionals also tend to put its one empty majority-spin 4f level too low, which can make a gap far too narrow.", "The density of states at the Fermi level, averaged over about 0.1 eV, is 1.00 per eV per atom. Its spin polarisation is 100%, in favour of the majority spin. It is a half-metal: the minority spin has a gap of 3.37 eV, with the Fermi level 2.00 eV above the gap's lower edge. But LAK puts europium's filled 4f states too high, which often closes a gap, and makes what is said of the two spins unreliable."]}}, "run_times": {"this_calculation": ["VASP, LAK single point, 6 runs (20 atoms, spin-polarised, light settings): from 23 min (24 k-points) to 3.2 h (72 k-points) on 4 vCPUs, summing to 8.1 h.", "VASP, LAK single point, 21 runs (spin-polarised): from 16 min to 4.9 h (both of those: 20 atoms, 72 k-points, light settings) on 16 vCPUs, summing to 30 h.", "VASP, LAK single point (20 atoms, 200 k-points, spin-polarised): 5.0 h on 32 vCPUs (AMD EPYC).", "The learned potential PET-OMat, finite-difference Hessian to precondition DFT's relaxation, 12 runs (20 atoms): 9 to 15 s each on 4 vCPUs, summing to 2.3 min.", "VASP, LAK relaxation, 3 runs (20 atoms, spin-polarised): from 45 min (36 k-points, 4 steps) to 89 min (36 k-points, 7 steps) on 16 vCPUs, summing to 3.5 h.", "VASP, LAK relaxation, 9 runs (20 atoms, spin-polarised): from 62 min (200 k-points, 4 steps) to 7.1 h (200 k-points, 6 steps) on 32 vCPUs, summing to 26 h.", "VASP, LAK single point, unfinished, 4 runs (40 atoms, 32 k-points, spin-polarised, light settings): 6.0 h each on 16 vCPUs, summing to 24 h.", "VASP, LAK single point, unfinished, 3 runs (20 atoms, 72 k-points, spin-polarised, light settings): 6.0 h each on 4 vCPUs (AMD EPYC), summing to 18 h.", "VASP, LAK single point, with its SCF unconverged, 37 runs (20 atoms, 72 k-points, spin-polarised, light settings): 2.0 to 5.1 h each on 16 vCPUs, summing to 123 h.", "VASP, check of an input that wasn't run, unfinished, 19 runs: 1 to 2 s each on 16 vCPUs, summing to 33 s.", "VASP, LAK single point with band energies (20 atoms, 200 k-points, bands at 137 k-points, spin-polarised): 2.3 h on 16 vCPUs (AMD EPYC).", "Together these used 4017 vCPU-hours."]}}